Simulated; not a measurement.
{"formula": "La2TeF4", "space_group": "R-3m", "property": "large polarons", "method": {"name": "r²SCAN, by Fröhlich's model and Feynman's solution of it, from the band masses, the Born charges and the vibrations at Γ", "program": "dft", "known_error": "In our tests on six simple semiconductors and halides, the electrons' coupling lay within 20% of the value that follows from measurements in five (listed by Devreese, arXiv:cond-mat/0004497) and was half of it in CuCl (whose measured phonon we took from memory), and holes, edges of d or f bands and compounds of Pb, Bi or Po weren't tested."}, "notes": ["Spin–orbit coupling is left out. Where an edge is made of the levels of Te, other than s levels, it can change that carrier's mass severalfold, and the other values change with the mass.", "Masses are in electron masses, at the polar phonons' energy from each band edge, and α is the Fröhlich coupling. The model leaves out short-range forces, which can trap a carrier whatever its α.", "Here k is in the reciprocal vectors of the cell that is given.", "The remaining notes are on the crystal's structure and ground state.", "The gap of a halide in r²SCAN is typically 25 to 35% too narrow, by our tests.", "With spin–orbit coupling a gap in r²SCAN is usually too narrow, so it needn't be nearer the real one than the gap without."], "values": {"electron_frohlich_coupling": null, "electron_polaron_binding_meV": null, "electron_polaron_mass_m_e": null, "hole_frohlich_coupling": 3.34, "hole_polaron_binding_meV": 136, "hole_polaron_mass_m_e": 3.1, "mean_longitudinal_polar_phonon_meV": 38}, "structure": {"cell": {"a": 4.229, "c": 24.536}, "sites": [["La", "6c", 0, 0, 0.2384], ["Te", "3a", 0, 0, 0], ["F", "6c", 0, 0, 0.1396], ["F", "6c", 0, 0, 0.4356]], "relaxed_in": "r²SCAN", "starting_structure": "a calculated one from the Alexandria database"}, "ground_state": {"method": "r²SCAN", "program": "dft", "energy_above_hull_meV_per_atom": 0, "magnetic_order": "none"}, "notes_on_the_results": {"notes": ["ε∞ is 4.65 and ε₀ is 16.0, and 1/ε∞ − 1/ε₀, as a mean over directions, is 0.153. The longitudinal polar modes that screen most lie between 26 and 51 meV.", "Electrons, at the zone-boundary point k = (0, 0, 1.5): the conductivity mass is 2.6, and α uses ⟨√m⟩² = 2.1. Summed over the polar modes, α is 4.27, and with a mean phonon of 38 meV the length √(ħ/2mω) is 6.9 Å. The polaron is bound by 175 meV, and its mass is 9.0. With the band's anisotropy, the coupling adds to the polaron's mass, to first order, as α = 4.97 would in a round band. By direction and band, the masses run from about 1.3 to 8.8 or more, so one mass stands for them only roughly. The band is no ellipsoid, and by a rough estimate its warping could change the polaron's mass by over a fifth. None of these numbers for the electrons counts as a value, since in r²SCAN another valley at the zone-boundary point k = (0.5, 0, 0.5), or a flat stretch of the band, lies within 0.05 eV of their edge, and the model leaves that out.", "Holes, at the zone-boundary point k = (0, 0, 1.5): the conductivity mass is 0.95, and α uses ⟨√m⟩² = 1.3, over 2 bands. Summed over the polar modes, α is 3.34, and with a mean phonon of 39 meV the length √(ħ/2mω) is 8.8 Å. The polaron is bound by 136 meV, and its mass is 3.1. With the band's anisotropy, the coupling adds to the polaron's mass, to first order, as α = 4.76 would in a round band. The bands' mixing, which is left out, would make the polaron heavier. By direction and band, the masses run from about 0.27 to 93 or more, so one mass stands for them only roughly. Many carriers would lie further from the edge than the band was followed, so the conductivity mass and the polaron's mass are rough.", "Each band within 0.12 eV of an edge is calculated out to 0.4 Å⁻¹ from it, and interpolated smoothly between the calculated directions. The conductivity mass is from the carriers' mean squared speed in those bands, by Boltzmann's weights. Their kT is set to two fifths of the phonons' energy, so that a parabolic band's current would be carried at that energy.", "For the coupling and the range of masses, a band is taken as a parabola in each direction, which understates α and the polaron's mass where it flattens further out. Where it doesn't reach the phonons' energy, the parabola is fitted where it comes nearest to that, and is rough. In the coupling, a split-off band counts by its Boltzmann factor at 300 K, or is left out if it's over 0.04 eV away and flat in some direction. A polaron's mass is the conductivity mass times the factor that Feynman's whole solution gives for the ellipsoid that best fits its band."]}, "run_times": {"this_property": ["r²SCAN DFPT Γ-point phonons, permittivity and Born charges with their ground state (7 atoms, 196 k-points, further k-points of its own for the field's response): 25 s on 16 vCPUs (AMD EPYC).", "r²SCAN single point with band energies, 4 runs (7 atoms, 100 k-points): from 6 s (bands at 5 k-points) to 10 s (bands at 56 k-points) on 4 vCPUs (AMD EPYC), summing to 29 s.", "r²SCAN single point with band energies (7 atoms, 100 k-points, bands at 169 k-points): 16 s on 4 vCPUs (Intel Xeon).", "Together these used 9.7 vCPU-minutes."]}}